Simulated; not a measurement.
{"formula": "Y3Zr7Ir4", "space_group": "C2/m", "property": "optical response and colour of a metal", "method": {"name": "r²SCAN", "program": "dft", "known_error": "In our tests on 21 metals, its reflectance near 633 nm missed the measured one by 4 percentage points in the median, but by 19 to 28 in copper, TiN and AuAl₂, and in an earlier test by 38 in VN."}, "notes": ["The spectrum is that of independent particles, without local fields or spin–orbit coupling. The free electrons' damping isn't calculated, but taken as 0.1 eV. The transitions between bands are smeared by 0.1 eV, and their lifetimes, which would smooth peaks and dips, are left out.", "A reflectance is a flat surface's at normal incidence, and the colour is that of its mirror reflection in daylight. They and ε are means over polarisations. The film is free-standing and has that mean ε, and the sunlight is AM1.5G. The sphere is far smaller than the wavelength, and a value for a range is a mean over photon energy.", "The lowest plasmon is taken as the first energy at which ε₁ rises through zero with an ε₂ under 2, or under 5 if that zero is sharp. The strongest peak of energy loss can lie far higher. Over 8 eV ε₁ often grazes zero, so the plasmon can be many eV wide, and another zero could have counted. Its energy hasn't been tested against measurement."], "values": {"unscreened_plasma_energy_of_free_electrons_eV": 2.12, "least_unscreened_plasma_energy_over_polarisations_eV": 1.76, "polarisation_of_plasmon_and_onset": "in the direction in which the crystal conducts best", "lowest_plasmon_eV": 14.43, "interband_onset_eV": null, "reflectance_percent": {"450 nm": 44, "550 nm": 49, "633 nm": 52, "650 nm": 52}, "permittivity_at_633_nm": {"ε1": 1.5, "ε2": 19}, "interband_ε2": {"0.5 eV": 75, "0.75 eV": 48, "1 eV": 37, "1.25 eV": 28, "1.5 eV": 23, "2 eV": 19, "3 eV": 15, "5 eV": 11}, "colour_CIELAB": {"L*": 75, "a*": 2, "b*": 5, "C*": 6}, "sunlight_absorbed_by_an_opaque_piece_percent": 45, "daylight_through_a_10_nm_film_percent": 28, "width_of_hyperbolic_range_eV": 0.0, "absorption_of_a_small_sphere_in_water_um2_per_um3": {"400 to 700 nm": 15, "700 to 1350 nm": 5.6}, "mean_interband_ε2_from_800_to_2500_nm": 39}, "structure": {"cell": {"a": 16.79, "b": 4.499, "c": 10.198, "beta": 125.3}, "sites": [["Y", "2a", 0, 0, 0], ["Y", "4i", 0.3108, 0, 0.3094], ["Zr", "2c", 0, 0, 0.5], ["Zr", "4i", 0.1618, 0, 0.4213], ["Zr", "4i", 0.3085, 0, 0.9629], ["Zr", "4i", 0.4946, 0, 0.7094], ["Ir", "4i", 0.1123, 0, 0.8455], ["Ir", "4i", 0.3323, 0, 0.7149]], "relaxed_in": "r²SCAN", "starting_structure": "a calculated one from the Alexandria database"}, "ground_state": {"method": "r²SCAN", "program": "dft", "energy_above_hull_meV_per_atom": 73, "magnetic_order": "none"}, "notes_on_the_results": {"notes": ["The free electrons' plasma energy is 2.12 eV (2.5 along b, 2.1 at 26° from a and 1.8 at 62° from c). The plasmon is given for light polarised in the direction in which the crystal conducts best. That polarisation's ε₁ first rises through zero at 1.17 eV, but with an ε₂ of 28 that is too damped to count as a plasmon. The lowest zero that is sharp, or has little loss, is the plasmon at 14.43 eV.", "For light polarised in the direction in which the crystal conducts best, the ε₂ of the transitions between bands is already over 1 at 0.3 eV, the lowest energy that is looked at, so no onset is given. A clear window, in which it stays under 1 just above the plasmon, is looked for only where the plasmon lies under 5 eV.", "At 633 nm, depending on the polarisation, the reflectance runs from 48 to 55%, a contrast of 7 points.", "The absorption of a small sphere of it in water has no strong, clear peak between 0.5 and 5 eV, but rises to 48 μm² per μm³ by 5 eV. The sphere's plasmon needs ε₁ near −3.5 and a small ε₂.", "From 0.3 eV, the lowest energy that is looked at, to 1.14 eV, ε₁ is negative for one polarisation and positive for another, and that is the widest of several such stretches. But to count as hyperbolic it has to be larger in size than ε₂ in both, and no such range is 0.05 eV wide. Within that stretch it comes nearest at 0.30 eV, where ε is −47 + 136i along b and 25 + 120i perpendicular to the ab plane."]}, "run_times": {"this_property": ["r²SCAN single point with independent-particle optics (14 atoms, 225 k-points, 253 bands, k·p interpolation between the k-points): 1.9 min on 16 vCPUs (Intel Xeon)."]}}